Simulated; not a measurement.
{"step": "Ir(MeCp)(cod)* → Ir(cyclo[CCH2CH2CHCHCH2CH2CH])(MeCp)* + H*", "covered_by": "O*, 12 in the cell, or 7.4 a nm²", "abbreviations": {"MeCp": "methylcyclopentadienyl, C6H7", "cod": "1,5-cyclooctadiene, C8H12"}, "face": "Ir(111)", "about": "Part of a network of reactions for the thermal atomic layer deposition of Ir on itself. The slab was cut from the crystal at rev-vdW-DF2's lattice (a = 3.859 Å), and is 11.1 Å thick, with its lowest 67% of atoms held. In rev-vdW-DF2's tests of this slab with Cl, CO and an adatom, a finer k-mesh than the energies' moved an energy of adsorption by up to 0.02 eV (1.0%), a wider cell (where the site was the same) by 0.05 eV (2.3%), and more held layers by 0.06 eV (2.9%), where the percentages are of those energies' mean size.", "method": "Plane-wave PAW DFT in our DFT code. rev-vdW-DF2 made the structures and vibrations, from starts that learned potentials proposed, and r²SCAN+rVV10, optB88-vdW and RPBE are single points on those structures. optB88-vdW is close kin to rev-vdW-DF2, so their agreement shows little. RPBE has no dispersion, so it binds large fragments too weakly, to the slab and to each other. A star marks what is adsorbed. Energies are electronic, with no zero-point energy unless they say so. PET-MAD ran with D3 dispersion. The slab is Ir150, with its lowest 100 atoms held, in a cell of 1.61 nm² by 32.5 Å, with a dipole correction. Its k-mesh is 2×2 shifted for structures and 3×3 shifted for energies, which are extrapolated from a Gaussian smearing of 0.2 eV. Each energy had a search for lower electronic states. rev-vdW-DF2's also tested for a magnet, and the other methods have spin only where it found one. In a bond or a structure the slab's atoms are marked (s) and the layer's (l), and z is from the slab's highest atom under the layer alone. Atoms count as bonded within 1.22 times the sum of their covalent radii plus 0.1 Å, and hollows of different stacking aren't told apart. Wavenumbers are with the slab held still, so by the reduced mass the stretch of a bond to one of its atoms is too low, by up to about half where that atom is much the lighter. The layer is held still too, so the stretch of a heavy atom's bond to one of its light atoms can be several times too low. The layer's copies are spectators, and whatever the equation names is added to them. Every structure has that same count, which stay whole on the slab but are arranged anew, and its energy is taken against the layer alone, as its own search arranged it, which needn't be the lowest way. What is added can squeeze the spectators into the rest of a small cell, which can cost more than on a wide face at this coverage. Only a metal atom that is added, bare or in a complex, may bond to spectators, and not if one of its ligands is their like. Any other bond to one counts as another species, and so as another step. Whether such a layer would form, or last at a process's temperature, isn't tested here. Each reactant and product is at its lowest found, in a cell of its own with the whole layer. But Ir(MeCp)(cod)* was sought by landing the free molecule, so a lower form may lie behind a barrier. A path may pass through such a form, and the values still count from the given one.", "the_layer_alone_in_rev-vdW-DF2": {"copies_by_their_bonds": {"O to 3 Ir": 12}}, "search": "The learned potential PET-MAD began 18 scans and 40 guesses with the bonds half made, tried tops in 64 further arrangements of the spectators, and refined the lowest. DFT tried 3 of its lowest paths, and a lower one may exist. Moves between sites, of the spectators too, are taken to be faster than the step.", "known_errors": ["Against 15 barriers of small molecules on Ru, Rh, Ir and NiAl, derived from measurements (three are those of functionals that match molecular beams, one of them RPBE), the mean absolute error was 0.41 eV (46% of the mean size) in rev-vdW-DF2, 0.50 (55%) in r²SCAN+rVV10, 0.35 (39%) in optB88-vdW and 0.16 (18%) in RPBE. On average rev-vdW-DF2 put the 7 from the gas 0.56 eV (77%) too low, the 5 splittings on the surface 0.29 eV (31%) too low and the 3 recombinations 0.28 eV (22%) too high. In rev-vdW-DF2, 29 differences between them of over 0.2 eV (0.87 on average) were 58% off, and 86% had the right sign. So rev-vdW-DF2 missed our pass mark (0.2 eV and 25%, with differences under 50% off and 85% right in sign). RPBE met it. Trends between faces are barely tested. No measured case had a halogen, a precursor or a large ligand, or was on Mo or a silicide.", "In all 26 whole reactions that were checked against tabulated enthalpies (of metal halides, carbonyls and RuO₄), all four methods put the way from the gaseous precursor to the film too far uphill, by a mean 1.6 to 1.9 eV a molecule (47% to 57% of the mean size). Their spread doesn't show this error, and how it's shared among the steps is unknown.", "That check is of clean faces. Among spectators only two values were checked, water's binding among O on Ru and CO's barrier to burning among O on Rh (with 0.44 of a layer, against the measured 0.5), and the mean absolute error was 0.18 eV (20% of the mean size) in rev-vdW-DF2, 0.33 (37%) in r²SCAN+rVV10, 0.18 (21%) in optB88-vdW and 0.27 (30%) in RPBE. These are too few for a pass.", "A lower arrangement may exist. A fragment that is no step's reactant has seldom had such a start.", "Of 161 random states and tops on covered faces, a search twice as long from another seed found one lower by over 0.1 eV for 29 (18%), by 1.12 eV at most, and only a higher one for 25. It found one for 1 of the 2 that had none.", "In 14 random cases with no spin in the narrower cells, VASP's r²SCAN+rVV10 gave the saddles' heights over their two ends within 0.008 eV of this program's on average (1.0% of their mean size), and 0.04 eV at worst."], "outcome": "The top is a saddle that was converged on DFT's forces, with a negative curvature along its mode. DFT relaxations from its two sides gave the structures before and after it. Those could stop at 0.05 eV/Å, so either may be a shelf and no true minimum.", "top_above_the_reactants_eV": {"covered": {"rev-vdW-DF2": 1.27, "r²SCAN+rVV10": 1.09, "optB88-vdW": 1.43, "RPBE": 1.94, "range": "0.85 eV, 59% of their mean size (0.34 eV without RPBE)"}, "clean": {"r²SCAN+rVV10": 0.13, "optB88-vdW": 0.55, "RPBE": 1.57}}, "top_above_the_free_molecule_eV": {"covered": {"rev-vdW-DF2": 0.01, "r²SCAN+rVV10": -0.41, "optB88-vdW": -0.09, "RPBE": 2.13, "range": "2.54 eV, 385% of their mean size (0.42 eV without RPBE)", "signs": "differ, but only by RPBE's"}, "clean": {"r²SCAN+rVV10": -1.52, "optB88-vdW": -0.82, "RPBE": 2.01}}, "rise_of_the_top_from_the_clean_face_eV": {"r²SCAN+rVV10": 1.11, "optB88-vdW": 0.73, "RPBE": 0.12, "signs": "agree"}, "rates": {"about": "By transition-state theory, at kT/h over the highest in free energy of the top and the two sides, with no tunnelling, diffusion or count of equivalent paths. Where two fragments meet, a constant is per site, and is to be multiplied by both coverages. The adsorbate's atoms vibrate harmonically on a rigid slab, with imaginary modes and those under 50 cm⁻¹ raised to that, which understates the entropy of what is loosely bound. They leave out the layer's own vibrations and the entropy of its arrangements. The products apart have no energy here, so no rise to them is counted.", "°C": [200, 300, 400], "forward": {"rev-vdW-DF2_zero_point_change_to_the_top_eV": -0.19, "rev-vdW-DF2_prefactor_over_the_top_at_300_°C_per_s": "2.4e+12", "log10_rate_constant_per_s": {"rev-vdW-DF2": [0.8, 2.9, 4.3], "r²SCAN+rVV10": [2.7, 4.5, 5.7], "optB88-vdW": [-0.9, 1.5, 3.2], "RPBE": [-6.3, -2.9, -0.6], "range": [9.0, 7.4, 6.3], "range_without_RPBE": [3.6, 3.0, 2.5]}}, "from_the_gas": {"about": "Of an ideal gas that is trapped at every collision, and then either leaves or takes this step, on 15 sites a nm². It assumes a free way to where the path begins, which may be a ready hole in the layer, so the real chance may be orders of magnitude lower.", "collisions_per_site_and_s_at_10_Pa": [4100.0, 3800.0, 3500.0], "log10_chance_per_collision_if_the_way_in_is_free": {"rev-vdW-DF2": [-4.0, -4.1, -4.1], "r²SCAN+rVV10": [-0.1, -0.6, -1.0], "optB88-vdW": [-3.0, -3.2, -3.4], "RPBE": [-26.6, -22.8, -20.0], "range": [26.5, 22.2, 19.0], "range_without_RPBE": [3.9, 3.5, 3.1]}}}, "in_rev-vdW-DF2": {"apart": {"Ir(MeCp)(cod)*": "no bond to the slab"}, "along_the_path": {"before": {"eV_against_the_top_on_the_structures_mesh": -0.69, "parting_C17–H18_Å": 1.14, "bonded": "no bond to the slab"}, "top": {"eV_against_the_top_on_the_structures_mesh": 0.0, "parting_C17–H18_Å": 1.78, "bonded": "C to 1 Ir; H to 1 Ir (×2)"}, "after": {"eV_against_the_top_on_the_structures_mesh": -0.12, "parting_C17–H18_Å": 2.29, "bonded": "C to 1 Ir; H to 2 Ir; H to 1 Ir"}}, "at_the_top": {"bonds_to_the_slab_Å": {"C17–Ir(s)": [2.21], "H18–Ir(s)": [1.64], "H20–Ir(s)": [1.95]}, "own_bonds_Å": {"Ir1–C6": 2.32, "C2–C6": 1.49, "Ir1–C7": 2.31, "C6–C7": 1.43, "Ir1–C9": 2.26, "C7–C9": 1.43, "Ir1–C11": 2.21, "C9–C11": 1.43, "Ir1–C13": 2.2, "C6–C13": 1.44, "C11–C13": 1.45, "Ir1–C15": 2.12, "Ir1–C17": 2.18, "C15–C17": 1.44, "C17–C19": 1.5, "C19–H20": 1.18, "C19–C22": 1.54, "Ir1–C25": 2.17, "C22–C25": 1.51, "Ir1–C27": 2.13, "C25–C27": 1.43, "C27–C29": 1.52, "C15–C32": 1.53, "C29–C32": 1.53}, "bader_charge_e": 0.43, "bader_charges_e": {"Ir1": 0.55, "C2": 0.05, "C6": -0.05, "C7": -0.09, "C9": -0.1, "C11": -0.08, "C13": -0.12, "C15": -0.09, "C17": -0.22, "C19": 0.03, "C22": 0.05, "C25": -0.1, "C27": -0.07, "C29": 0.06, "C32": 0.04}, "work_function_eV": {"the_layer_alone": 6.26, "with_it": 4.71}, "wavenumbers_cm-1": "680i 30 35 45 50 67 85 116 130 150 158 176 207 233 256 278 296 312 332 344 347 385 399 420 436 490 522 563 583 597 613 660 694 779 796 801 812 820 834 842 866 870 883 891 919 921 949 966 972 992 1000 1001 1016 1022 1038 1044 1078 1130 1155 1170 1188 1211 1212 1218 1236 1258 1284 1289 1307 1312 1327 1337 1346 1349 1366 1371 1413 1431 1432 1435 1443 1466 1466 1855 2055 2904 2939 2956 2965 2973 2974 2997 3001 3005 3010 3017 3030 3031 3115 3123 3140 3152", "to_the_nearest_spectators_Å": ["H33–O(l) 2.29", "H8–O(l) 2.36", "H16–O(l) 2.37"], "structure_Å": "Ir1 0.00 0.00 4.03; C2 2.55 -2.17 4.79; H3 2.75 -3.20 5.11; H4 2.94 -1.50 5.57; H5 3.11 -1.99 3.86; C6 1.09 -1.97 4.58; C7 0.37 -2.18 3.37; H8 0.83 -2.48 2.43; C9 -1.03 -1.96 3.58; H10 -1.81 -2.08 2.84; C11 -1.21 -1.60 4.95; H12 -2.15 -1.41 5.45; C13 0.11 -1.57 5.56; H14 0.32 -1.34 6.60; C15 -1.10 1.42 2.90; H16 -1.92 0.90 2.40; C17 0.19 1.29 2.28; H18 0.68 -0.19 1.40; C19 1.38 2.15 2.56; H20 1.41 3.07 1.82; H21 2.30 1.59 2.35; C22 1.48 2.74 3.98; H23 0.85 3.63 4.10; H24 2.52 3.05 4.15; C25 1.09 1.63 4.95; H26 1.91 1.22 5.53; C27 -0.23 1.53 5.49; H28 -0.30 1.07 6.48; C29 -1.37 2.48 5.18; H30 -1.21 3.45 5.68; H31 -2.29 2.05 5.60; C32 -1.55 2.67 3.66; H33 -1.02 3.56 3.30; H34 -2.61 2.85 3.43; Ir(s) 0.25 0.76 0.13; Ir(s) 1.60 3.10 -0.12; O(l) -1.13 4.59 1.26; O(l) 2.88 -2.38 1.26; O(l) -3.73 -0.10 1.25"}}, "notes": ["Ir(MeCp)(cod)* is bound differently on the clean face (C to 1 Ir), so the two faces' values are of unlike states.", "The clean face's top is no saddle.", "In RPBE the reactant lies above the free molecule at this structure, so barriers and rates from that state mean little there."], "doubts": ["The barrier to getting through the layer from the gas has no estimate here, and may be what limits this step.", "Some of these results are doubtful; see the notes after them."], "notes_on_the_results": {"doubts": ["Ir(MeCp)(cod)* has no bond to the surface, but a Bader charge of +0.51 e in rev-vdW-DF2. The energy of such a transfer of charge depends on the cell's area, and these functionals tend to overstate it."]}, "run_times": ["a search for a fragment's layers with the learned potential PET-MAD (179 atoms): 2,130 s on 16 vCPUs (AMD EPYC).", "anneals by molecular dynamics, and relaxations with a learned potential, and not DFT (162 atoms): 146 s on one shared H100.", "relaxations with a learned potential, and not DFT (162 atoms): 1 s on one shared H100.", "rev-vdW-DF2 relaxation of a slab in our DFT code, 4 runs (162 atoms): 179 to 242 s each on 16 vCPUs (AMD EPYC).", "a run of our DFT code that needed more memory, 3 runs (162 to 196 atoms): 199 to 582 s each on 16 vCPUs (AMD EPYC, Intel Xeon).", "rev-vdW-DF2 single point on a slab in our DFT code, with a search for lower electronic states, 3 runs (162 to 196 atoms): 723 to 1,114 s each on 32 vCPUs (AMD EPYC, Intel Xeon).", "a search for a fragment's poses with the learned potential PET-MAD (184 atoms): 1,918 s on 16 vCPUs (AMD EPYC).", "a search for a step's saddles with the learned potential PET-MAD, 2 runs (184 to 196 atoms): 1,335 to 3,541 s each on 16 vCPUs (AMD EPYC).", "a search for a fragment's poses among spectators with the learned potential PET-MAD (196 atoms): 1,057 s on 16 vCPUs (AMD EPYC).", "rev-vdW-DF2 search for a saddle and its ends in our DFT code, with the learned potential PET-MAD choosing the steps (196 atoms): 3,754 s on 16 vCPUs (Intel Xeon).", "r²SCAN+rVV10 single point on a slab in our DFT code, with a search for lower electronic states, 2 runs (162 to 196 atoms): 792 to 968 s each on 16 vCPUs (AMD EPYC).", "optB88-vdW single point on a slab in our DFT code, with a search for lower electronic states, 2 runs (162 to 196 atoms): 261 to 267 s each on 16 vCPUs (AMD EPYC).", "RPBE single point on a slab in our DFT code, with a search for lower electronic states, 2 runs (162 to 196 atoms): 201 to 362 s each on 16 vCPUs (AMD EPYC, Intel Xeon).", "rev-vdW-DF2 single point on a slab in our DFT code, with a search for lower electronic states (162 atoms): 91 s on 16 vCPUs (AMD EPYC).", "rev-vdW-DF2 force constants of an adsorbate by finite differences in our DFT code, 6 runs (196 atoms): 2,530 to 5,055 s each on 16 vCPUs (AMD EPYC, Intel Xeon)."]}